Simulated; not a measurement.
{"material": "amorphous Ti₀.₇Al₀.₃O₁.₈₅ on SiGe₃", "family": "amorphous insulators on silicon, germanium and other cubic channels", "design": {"channel": "SiGe3", "host": "Ti", "guest": "Al", "share": 0.3, "nitrogen": 0}, "what": "one cell of amorphous Ti₀.₇Al₀.₃O₁.₈₅", "formula": "Al12Ti28O74", "method": "Quenched from the melt with the learned potential PET-MAD, which also gave the vibrations, and relaxed with its cell in r²SCAN (our DFT code). The gap with vibrations is from one snapshot, so its difference from the gap at rest is noisy. A gap is at Γ. It passes over one filled level for every 20 anions, and up to as many empty ones that are spread over fewer than ten atoms. The number of empty levels that are passed over is 4 in r²SCAN, 3 in HSE06, and in dielectric-dependent PBE0 3 at rest and 4 in the snapshot. So those four gaps may not all end on the same level. With 3 empty levels passed over in each, and the same filled ones, the gaps would be 3.73, 5.01, 6.02 and 5.76 eV. Our DFT code is version 0.2.0, and VASP is version 6.6.1, in our patched build r10. PET-MAD gives forces in two ways, as the gradient of its energy and by a quicker direct prediction, which needn't agree with it. This cell was quenched with the gradient, and the glasses in the method's own check against measurements with the direct forces. The optical permittivity is from r²SCAN in VASP.", "check_against_measurements": {"summary": "This method failed its check, against internal photoemission from one group on 12 channels and photoemission from seven groups on silicon. Between channels, a change in the insulator's conduction edge over the channel's valence edge was 0.68 eV off (root mean square), where 0.5 was allowed and predicting no change gives 0.70. A change of insulator was 0.69 eV off for electrons, against 0.64, and 0.87 for holes, against 0.92. Without silica, both were about twice as far off as predicting no change. Against internal photoemission, the conduction edges of insulators other than silica lay 0.5 eV too low on silicon, on average, and 0.5 eV too high on germanium. Barriers for holes were 0.7 eV too high on average, and Al₂O₃'s and HfO₂'s on silicon 0.9 to 2.3 eV too high. Nine of the alloy channels weren't compared, SiGe among them. The channel's gap, which the barrier for electrons subtracts, is unchecked, as are the density, the permittivity and the bonds.", "properties": {}}, "caveats": ["By our own rule, a cell is partly crystallised if its cations' strongest Bragg peak is over half a perfect crystal's. Glassy ones have 0.15 to 0.4 of it, and some lie between.", "The hybrid's gaps of these glasses can miss those of real films by about 2 eV either way. Silica's is 9.9 eV against a measured 8.9 (Afanas'ev and Stesmans, 2000)."], "quench_ps": 13.8, "partly_crystallised": false, "density_g_cm3": 2.856, "optical_permittivity_zz": 3.649, "gap_ev": {"r2scan": 3.771, "hse06": 5.006, "dielectric_dependent_pbe0": 6.024, "dielectric_dependent_pbe0_with_vibrations": 5.781}, "cations": {"Al": {"anions_around": 4.25, "median_bond_angstrom": 1.777}, "Ti": {"anions_around": 4.857, "median_bond_angstrom": 1.863}}, "largest_force_left_ev_angstrom": 0.025, "structure_from_learned_potential": {"lattice_angstrom": [[11.935, 0.0, 0.0], [0.0, 11.935, 0.0], [0.0, 0.0, 11.935]], "sites_fractional": [["Ti", 0.9228, 0.7065, 0.0431], ["Al", 0.2624, 0.4767, 0.4095], ["Al", 0.5656, 0.5417, 0.0332], ["Al", 0.7638, 0.0973, 0.6956], ["Ti", 0.3636, 0.589, 0.8668], ["O", 0.4968, 0.6079, 0.9233], ["O", 0.4577, 0.1657, 0.3476], ["O", 0.7993, 0.042, 0.0378], ["Ti", 0.2109, 0.0415, 0.8421], ["O", 0.2401, 0.179, 0.9097], ["O", 0.5466, 0.3839, 0.0076], ["O", 0.4285, 0.1694, 0.0574], ["Ti", 0.607, 0.8446, 0.6224], ["O", 0.8854, 0.2558, 0.4188], ["O", 0.5768, 0.5166, 0.349], ["O", 0.6607, 0.9146, 0.1777], ["O", 0.9073, 0.7688, 0.1756], ["O", 0.7031, 0.213, 0.6165], ["O", 0.4752, 0.5349, 0.1567], ["Al", 0.8477, 0.494, 0.9732], ["O", 0.5489, 0.7053, 0.5832], ["Ti", 0.7661, 0.1825, 0.4717], ["Al", 0.6938, 0.4304, 0.3894], ["Ti", 0.6642, 0.8187, 0.0616], ["O", 0.6209, 0.1307, 0.1728], ["O", 0.1128, 0.6847, 0.5305], ["Ti", 0.8317, 0.1813, 0.9597], ["O", 0.1898, 0.5986, 0.3326], ["O", 0.5171, 0.9415, 0.3584], ["Al", 0.9424, 0.8719, 0.2701], ["O", 0.8256, 0.1427, 0.8181], ["Ti", 0.742, 0.8733, 0.8414], ["Ti", 0.156, 0.0096, 0.3128], ["O", 0.0207, 0.8922, 0.6286], ["O", 0.6551, 0.7488, 0.329], ["O", 0.6717, 0.2226, 0.979], ["O", 0.0077, 0.7904, 0.3771], ["Ti", 0.1275, 0.8424, 0.5194], ["O", 0.7896, 0.7776, 0.9823], ["Ti", 0.401, 0.034, 0.3566], ["O", 0.2089, 0.3556, 0.4888], ["Ti", 0.0538, 0.6478, 0.4004], ["O", 0.5904, 0.3143, 0.781], ["Ti", 0.6477, 0.3709, 0.6554], ["Ti", 0.8961, 0.4946, 0.5522], ["O", 0.6927, 0.8825, 0.5042], ["O", 0.9561, 0.5344, 0.4187], ["O", 0.3326, 0.4041, 0.3055], ["O", 0.9906, 0.4001, 0.6144], ["Ti", 0.8867, 0.3138, 0.2723], ["Ti", 0.3012, 0.101, 0.0792], ["O", 0.144, 0.8889, 0.8486], ["O", 0.3055, 0.0219, 0.2294], ["O", 0.3133, 0.0406, 0.7394], ["O", 0.4849, 0.9287, 0.6122], ["O", 0.164, 0.1568, 0.3406], ["Ti", 0.7575, 0.0556, 0.1786], ["O", 0.1944, 0.1958, 0.1241], ["O", 0.8216, 0.9505, 0.2988], ["O", 0.7531, 0.4422, 0.525], ["O", 0.7024, 0.7523, 0.7515], ["O", 0.226, 0.8581, 0.3673], ["O", 0.3536, 0.5612, 0.4843], ["O", 0.6891, 0.0888, 0.3775], ["O", 0.0449, 0.9705, 0.2266], ["O", 0.2385, 0.7785, 0.1433], ["O", 0.2621, 0.9756, 0.9883], ["O", 0.2766, 0.706, 0.92], ["Ti", 0.4567, 0.5818, 0.59], ["Ti", 0.7862, 0.6148, 0.7587], ["Ti", 0.4703, 0.4302, 0.2616], ["O", 0.3776, 0.5957, 0.716], ["O", 0.7244, 0.4726, 0.7491], ["O", 0.1119, 0.1882, 0.5725], ["O", 0.6173, 0.889, 0.9395], ["O", 0.534, 0.4454, 0.5943], ["O", 0.8899, 0.8957, 0.8278], ["Al", 0.0211, 0.9137, 0.7757], ["Ti", 0.2269, 0.3349, 0.8767], ["Ti", 0.6644, 0.3641, 0.9087], ["Ti", 0.0213, 0.0573, 0.5941], ["O", 0.6932, 0.9695, 0.7228], ["O", 0.8303, 0.3509, 0.9404], ["O", 0.7007, 0.5148, 0.9764], ["O", 0.8833, 0.5979, 0.869], ["O", 0.325, 0.4463, 0.9043], ["O", 0.0601, 0.7556, 0.9995], ["O", 0.0145, 0.3458, 0.199], ["O", 0.1131, 0.373, 0.9689], ["O", 0.7882, 0.4267, 0.279], ["O", 0.3175, 0.0774, 0.4951], ["Ti", 0.1977, 0.8121, 0.9854], ["Al", 0.3483, 0.9794, 0.6117], ["Al", 0.1187, 0.3342, 0.6113], ["Ti", 0.5576, 0.6585, 0.2628], ["O", 0.1907, 0.3469, 0.7343], ["O", 0.9782, 0.1832, 0.0064], ["O", 0.9182, 0.5608, 0.0795], ["O", 0.2494, 0.8722, 0.5928], ["O", 0.6544, 0.2889, 0.4079], ["O", 0.0835, 0.9942, 0.4628], ["O", 0.6087, 0.6798, 0.1137], ["Al", 0.2184, 0.1987, 0.4665], ["Al", 0.5951, 0.1949, 0.3063], ["O", 0.8305, 0.1944, 0.2005], ["O", 0.549, 0.3126, 0.213], ["Al", 0.5575, 0.2389, 0.0767], ["Ti", 0.0735, 0.2742, 0.0779], ["Ti", 0.6706, 0.9022, 0.3548], ["Ti", 0.2717, 0.7383, 0.2785], ["O", 0.8721, 0.6195, 0.6357], ["O", 0.0668, 0.0581, 0.7489], ["O", 0.8691, 0.086, 0.5834], ["O", 0.4223, 0.7184, 0.2883]]}, "structure_after_r2scan": {"lattice_angstrom": [[12.082, 0.166, -0.186], [0.166, 11.245, 0.156], [-0.186, 0.156, 12.198]], "sites_fractional": [["Ti", 0.9535, 0.6762, 0.0942], ["Al", 0.254, 0.4901, 0.4142], ["Al", 0.5583, 0.5329, 0.0292], ["Al", 0.7624, 0.1249, 0.6859], ["Ti", 0.3617, 0.5906, 0.8622], ["O", 0.499, 0.5961, 0.9085], ["O", 0.4794, 0.1577, 0.3898], ["O", 0.8106, 0.01, 0.0365], ["Ti", 0.2028, 0.0385, 0.8491], ["O", 0.2097, 0.1925, 0.8862], ["O", 0.5409, 0.3674, 0.0113], ["O", 0.4335, 0.1317, 0.0673], ["Ti", 0.6024, 0.8627, 0.603], ["O", 0.8939, 0.2344, 0.3869], ["O", 0.571, 0.5102, 0.3277], ["O", 0.6579, 0.9064, 0.1676], ["O", 0.9874, 0.7261, 0.2358], ["O", 0.7182, 0.2472, 0.601], ["O", 0.4622, 0.5338, 0.1444], ["Al", 0.8424, 0.4884, 0.9672], ["O", 0.529, 0.7268, 0.5834], ["Ti", 0.7781, 0.1845, 0.4612], ["Al", 0.7021, 0.4403, 0.3638], ["Ti", 0.6837, 0.8094, 0.0581], ["O", 0.6319, 0.1258, 0.1837], ["O", 0.1205, 0.6637, 0.5178], ["Ti", 0.8377, 0.1589, 0.9663], ["O", 0.1792, 0.5985, 0.3235], ["O", 0.5317, 0.9297, 0.3492], ["Al", 0.9621, 0.8714, 0.2883], ["O", 0.8081, 0.0953, 0.8231], ["Ti", 0.7393, 0.9181, 0.8128], ["Ti", 0.162, 0.0203, 0.3356], ["O", 0.0276, 0.8844, 0.6388], ["O", 0.6628, 0.7273, 0.3168], ["O", 0.668, 0.1948, 0.9831], ["O", 0.9934, 0.8109, 0.4198], ["Ti", 0.128, 0.8263, 0.5314], ["O", 0.8248, 0.7596, 0.0612], ["Ti", 0.4207, 0.0225, 0.4031], ["O", 0.1921, 0.376, 0.4962], ["Ti", 0.0375, 0.656, 0.3885], ["O", 0.6366, 0.3456, 0.7752], ["Ti", 0.6646, 0.4106, 0.6386], ["Ti", 0.8749, 0.529, 0.5603], ["O", 0.6993, 0.8614, 0.497], ["O", 0.9315, 0.5578, 0.4221], ["O", 0.3299, 0.4062, 0.3229], ["O", 0.9606, 0.4071, 0.6033], ["Ti", 0.8885, 0.3052, 0.247], ["Ti", 0.3127, 0.0689, 0.114], ["O", 0.1259, 0.8844, 0.8704], ["O", 0.3159, 0.0209, 0.2711], ["O", 0.3046, 0.0267, 0.7497], ["O", 0.4688, 0.9596, 0.5633], ["O", 0.1546, 0.1771, 0.3484], ["Ti", 0.7654, 0.0408, 0.1704], ["O", 0.2092, 0.1843, 0.1165], ["O", 0.828, 0.9323, 0.2806], ["O", 0.7426, 0.4676, 0.4982], ["O", 0.6936, 0.786, 0.7279], ["O", 0.2155, 0.8457, 0.3809], ["O", 0.3471, 0.5829, 0.4783], ["O", 0.7027, 0.0758, 0.3846], ["O", 0.0539, 0.9788, 0.244], ["O", 0.233, 0.7927, 0.1547], ["O", 0.2582, 0.9741, 0.9986], ["O", 0.2874, 0.7089, 0.9362], ["Ti", 0.4391, 0.5996, 0.5924], ["Ti", 0.8179, 0.67, 0.7473], ["Ti", 0.4547, 0.4255, 0.2557], ["O", 0.3592, 0.6076, 0.7137], ["O", 0.754, 0.5331, 0.6875], ["O", 0.1034, 0.2022, 0.5838], ["O", 0.6517, 0.8817, 0.9235], ["O", 0.5304, 0.4636, 0.5974], ["O", 0.8811, 0.8497, 0.8106], ["Al", 0.0128, 0.9018, 0.7806], ["Ti", 0.1996, 0.3551, 0.8685], ["Ti", 0.6637, 0.3462, 0.9206], ["Ti", 0.0225, 0.0588, 0.602], ["O", 0.6713, 0.0037, 0.6897], ["O", 0.8274, 0.3331, 0.9348], ["O", 0.6974, 0.4991, 0.9845], ["O", 0.8723, 0.5962, 0.8678], ["O", 0.3171, 0.4434, 0.9026], ["O", 0.0672, 0.7249, 0.0154], ["O", 0.0214, 0.3245, 0.1873], ["O", 0.0983, 0.3826, 0.9735], ["O", 0.7945, 0.4308, 0.258], ["O", 0.3, 0.0914, 0.5058], ["Ti", 0.1948, 0.8054, 0.0003], ["Al", 0.3341, 0.9843, 0.6165], ["Al", 0.0976, 0.3589, 0.61], ["Ti", 0.5485, 0.6586, 0.2451], ["O", 0.1562, 0.3956, 0.7331], ["O", 0.9851, 0.16, 0.9937], ["O", 0.9232, 0.5248, 0.0804], ["O", 0.255, 0.8587, 0.5992], ["O", 0.6702, 0.2905, 0.3855], ["O", 0.0912, 0.0013, 0.4788], ["O", 0.6016, 0.677, 0.0989], ["Al", 0.2025, 0.2135, 0.4769], ["Al", 0.5965, 0.183, 0.3121], ["O", 0.8341, 0.192, 0.1571], ["O", 0.5181, 0.2905, 0.2152], ["Al", 0.5526, 0.2199, 0.0817], ["Ti", 0.0799, 0.259, 0.0676], ["Ti", 0.677, 0.8848, 0.3481], ["Ti", 0.2665, 0.7358, 0.2868], ["O", 0.911, 0.6642, 0.6372], ["O", 0.055, 0.0564, 0.7561], ["O", 0.87, 0.0939, 0.5871], ["O", 0.4195, 0.7196, 0.2857]]}, "run_times": ["r²SCAN and HSE06 on the channel's crystal in our DFT code (8 atoms): 227 s on 16 vCPUs (AMD EPYC).", "melt and quench of the insulator on the channel with PET-MAD, 10 runs (235 atoms): 754 to 1,261 s each on 16 vCPUs (Intel Xeon).", "r²SCAN relaxation of the stack in our DFT code, 10 runs (235 atoms): 223 to 607 s each on 16 vCPUs (Intel Xeon).", "melt, quench and vibrations of the glass with PET-MAD, on its energy's gradient, 6 runs (114 atoms): 4,438 to 4,756 s each on 4 vCPUs (AMD EPYC).", "r²SCAN relaxation of the glass in our DFT code, 6 runs (114 atoms): 216 to 550 s each on 16 vCPUs (AMD EPYC, Intel Xeon).", "levels of the glass in our DFT code, once with HSE06 and twice with dielectric-dependent PBE0, 6 runs (114 atoms): 362 to 529 s each on 16 vCPUs (AMD EPYC, Intel Xeon)."]}